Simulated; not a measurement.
{"material": "AlN with Mg on 25% of the cation sites and Ta on 12.5% of the cation sites, as a (0001) film at +2% biaxial strain", "series": ["AlN with 2n Mg on cation sites and n Ta on cation sites, in a cell of 48 formula units, as a film at +2% strain: the number n changes", "AlN with 12 Mg on cation sites and 6 Ta on cation sites, in a cell of 48 formula units, as a film: the strain changes"], "method": "Plane-wave PAW DFT in our DFT code, with static nuclei, in a neutral periodic cell of 48 formula units, Al30Mg12Ta6N48. Structures were searched with the learned potential PET-MAD, which also proposed the steps, and relaxed on r²SCAN+rVV10's forces at the k-point (¼, ¼, ¼). Values in r²SCAN, PBEsol and LDA are each relaxed again in that functional, on its own lattice, and HSE06's are single points on the r²SCAN+rVV10 structures. Energies, gaps and charges are taken on four k-points that include Γ, after a search for lower electronic states, which also tries spin in the main method, and in the others if the gap is narrow. A gap is between the last filled and the first empty level there, a defect's included. The smooth cutoff is centred at 570 eV, or 510 eV in HSE06. The film is a bulk cell with no surfaces, whose plane is held at this strain from the same composition's stress-free wurtzite phase (positive is tensile). Its height is free. The cations are in one fixed quasi-random arrangement. Coordinations are Hoppe's effective ones, with their weighted bond lengths. The dopants' and vacancies' sites aren't searched again in the reversed state, so it can differ in energy. Uniform reversal is a climbing elastic band on which the columns of atoms along c are held in step. The atoms are otherwise free. A barrier is its top over the starting state. That top wasn't tested for a second unstable direction, so a lower way may lie beside it. The polarisation is half the charge that a reversal moves along c, by Berry phases. Those phases, and the images' and the reversed state's energies, are at (¼, ¼, ¼). The steepest slope is the field along c at which the band's own path would run downhill throughout. Nothing is relaxed in a field, so it only estimates the intrinsic coercive field. Real films switch by nuclei and moving walls, at lower fields. The free path holds no atoms, and its barrier depends on the cell's size. It was searched with PET-MAD, on which its way between the saddles rests. The other methods have only the saddle that is highest in the main one.", "known_errors": ["The checks against measurements give mean differences, for r²SCAN+rVV10 unless another method is named. Our marks were set beforehand. A value's is in brackets, and changes between compositions or stresses have to be within 50% of their size, with 80% going the right way.", "The polarisation, against the remanent one of AlScN, AlBN, AlYN, AlGdN, GaScN and ZnMgO films: 7% off on 15 values (mark 10%); the changes are 37% off; 6 of 6 go the right way. This met our marks.", "The steepest slope of a uniform reversal's energy against its polarisation, in stress-free cells, against alloy films' coercive fields: 4.0 times as large on 9 values (mark 50%). This missed our marks. In clamped AlScN it's 6 times. Films switch by nuclei and moving walls.", "That slope's relative changes, against those of coercive fields: the changes are 39% off; 12 of 14 go the right way. This met our marks.", "Barriers have no measured values. Other dopants weren't checked, nor the effects of vacancies.", "VASP's r²SCAN+rVV10 differs by 1% on 6 barriers (of 228 meV per formula unit on average).", "In undoped crystals, on 24 barriers (of 409 meV per formula unit on average), the differences from the RPA are 3% for r²SCAN+rVV10, 4% for r²SCAN, 8% for PBEsol, 4% for LDA and 2% for HSE06.", "The free path is searched twice, the second time harder, and the lower sound one is kept. ", "Our DFT code warns that the Berry phases' mesh is coarse, but 2×2×4 k-points changed 7 polarisations by 0.2% at most.", "Another quasi-random arrangement of the dopants changed 12 uniform barriers by 4% on average, and 19 meV per formula unit at most."], "starting_state": {"r²SCAN+rVV10": {"a_A": 3.282, "c_A": 4.94, "c_over_a": 1.505, "mean_u": 0.3961, "least_and_most_buckling_of_a_column_A": [0.33, 0.64], "volume_per_cation_site_A3": 23.04, "by_element": {"Al": {"coordination": 3.8, "bond_A": 1.911, "bader_charge_e": 2.49}, "Ta": {"coordination": 3.9, "bond_A": 1.958, "bader_charge_e": 2.52}, "Mg": {"coordination": 3.9, "bond_A": 2.061, "bader_charge_e": 1.7}, "N": {"coordination": 3.8, "bond_A": 1.947, "bader_charge_e": -2.3}}, "mean_stress_in_the_plane_GPa": 5.9}, "gap_eV": {"r²SCAN+rVV10": 2.02, "HSE06": 2.85}}, "uniform_reversal": {"by the layered hexagonal structure": {"motion": "Each buckled layer flattens, and buckles the other way.", "barrier_meV_per_formula_unit": {"r²SCAN+rVV10": 102.7, "r²SCAN": 113.3, "PBEsol": 78.1, "LDA": 68.7, "HSE06": 107.4}, "polarisation_uC_per_cm2": {"r²SCAN+rVV10": 110.1, "r²SCAN": 110.9, "PBEsol": 107.7, "LDA": 107.6}, "steepest_slope_as_a_field_there_and_back_MV_per_cm": {"r²SCAN+rVV10": [11.6, 10.4], "r²SCAN": [12.6, 11.3], "PBEsol": [8.9, 8.0], "LDA": [8.1, 7.2]}, "reversed_state's_energy_meV_per_formula_unit": {"r²SCAN+rVV10": -0.8, "r²SCAN": -0.7, "PBEsol": -0.8, "LDA": -1.1}, "r²SCAN+rVV10": {"anions'_mean_travel_against_the_cations_A": 1.026, "effective_charge_of_an_anion_over_that_travel_e": -3.09, "images": {"charge_switched_uC_per_cm2": [0.0, 8.1, 18.2, 31.6, 50.2, 75.8, 106.5, 140.7, 166.1, 185.7, 200.6, 211.5, 220.1], "energy_meV_per_formula_unit": [0.0, 6.7, 22.7, 44.3, 68.3, 91.8, 102.2, 89.8, 66.5, 42.4, 20.7, 5.4, -0.8], "largest_force_left_eV_per_A": 0.06}}, "top": {"r²SCAN+rVV10": {"a_A": 3.282, "c_A": 4.371, "c_over_a": 1.332, "mean_u": 0.497, "least_and_most_buckling_of_a_column_A": [0.0, 0.02], "volume_per_cation_site_A3": 20.39, "by_element": {"Al": {"coordination": 4.0, "bond_A": 1.897, "bader_charge_e": 2.52}, "Ta": {"coordination": 4.4, "bond_A": 1.974, "bader_charge_e": 2.53}, "Mg": {"coordination": 4.3, "bond_A": 2.025, "bader_charge_e": 1.7}, "N": {"coordination": 4.1, "bond_A": 1.933, "bader_charge_e": -2.32}}, "mean_stress_in_the_plane_GPa": -15.8}, "gap_eV": {"r²SCAN+rVV10": 1.0, "HSE06": 1.67}}}}, "lowest_free_path_found": {"search": "PET-MAD relaxed 10 paths, towards 1 reversed state. The one that was kept, by its r²SCAN+rVV10 top, began as the route by the layered hexagonal structure, taken by single columns. It has 16 high summits in PET-MAD, of which r²SCAN+rVV10 refined 2.", "barrier_meV_per_formula_unit": {"r²SCAN+rVV10": 53.2, "r²SCAN": 51.4, "PBEsol": 50.7, "LDA": 51.9, "HSE06": 51.0}, "r²SCAN+rVV10": {"barrier_eV_per_cell": 2.55, "barrier_over_the_lowest_uniform_one": 0.52, "columns_at_the_top": {"under a fifth of the way": 8, "on their way": 1, "over four fifths of the way": 15}}, "top": {"r²SCAN+rVV10": {"a_A": 3.282, "c_A": 4.96, "c_over_a": 1.511, "mean_u": 0.5329, "least_and_most_buckling_of_a_column_A": [-0.6, 0.63], "volume_per_cation_site_A3": 23.14, "by_element": {"Al": {"coordination": 3.8, "bond_A": 1.902, "bader_charge_e": 2.49}, "Ta": {"coordination": 4.0, "bond_A": 1.96, "bader_charge_e": 2.52}, "Mg": {"coordination": 3.9, "bond_A": 2.062, "bader_charge_e": 1.7}, "N": {"coordination": 3.8, "bond_A": 1.94, "bader_charge_e": -2.3}}, "mean_stress_in_the_plane_GPa": 4.2}, "gap_eV": {"r²SCAN+rVV10": 2.11, "HSE06": 2.95}}}, "changes": {"from": "AlN with Mg on 25% of the cation sites and Ta on 12.5% of the cation sites, as a (0001) film at 0% biaxial strain", "the barrier to uniform reversal by the layered hexagonal structure, in meV per formula unit": {"r²SCAN+rVV10": -123.1, "r²SCAN": -121.8, "PBEsol": -117.7, "LDA": -121.2, "HSE06": -121.5, "methods_agree_on_the_sign": "yes"}, "the barrier on the lowest free path found, in meV per formula unit": {"r²SCAN+rVV10": -9.6, "r²SCAN": -8.6, "PBEsol": -8.8, "LDA": -10.2, "HSE06": -8.0, "methods_agree_on_the_sign": "yes"}, "the polarisation that reverses by the layered hexagonal structure, in μC/cm²": {"r²SCAN+rVV10": -12.2, "r²SCAN": -11.5, "PBEsol": -13.3, "LDA": -14.5, "methods_agree_on_the_sign": "yes"}}, "r²SCAN+rVV10_structure_at_the_top_by_the_layered_hexagonal_structure": {"cell_A": [[9.846, 0.0, 0.0], [0.0, 11.369, 0.0], [0.0, 0.0, 8.743]], "fractional_positions": {"Al": "0.9965 0.0065 0.9600; 0.1665 0.2544 0.9730; 0.9892 0.0021 0.4909; 0.1643 0.2540 0.4767; 0.9960 0.1697 0.7238; 0.1559 0.4194 0.7198; 0.9961 0.6663 0.1912; 0.1673 0.9246 0.1979; 0.9948 0.4994 0.4684; 0.9912 0.6628 0.7588; 0.1637 0.9226 0.7505; 0.3362 0.1646 0.2219; 0.5070 0.4085 0.2262; 0.5074 0.2465 0.4668; 0.3371 0.4904 0.9747; 0.5065 0.7493 0.9672; 0.5019 0.9244 0.2339; 0.5072 0.9187 0.7155; 0.8300 0.2530 0.9630; 0.6645 0.1617 0.2087; 0.6710 0.0028 0.4749; 0.8265 0.2516 0.4876; 0.6721 0.1609 0.7404; 0.8385 0.4187 0.7281; 0.6667 0.4958 0.9574; 0.8308 0.9190 0.2081; 0.6726 0.4936 0.4920; 0.8320 0.7572 0.4850; 0.6765 0.6651 0.7239; 0.8309 0.9187 0.7420", "Ta": "0.9975 0.1643 0.2263; 0.1506 0.7571 0.4742; 0.3338 0.1641 0.7269; 0.3344 0.6645 0.2231; 0.3339 0.6643 0.7264; 0.6745 0.6615 0.2267", "Mg": "0.1640 0.4186 0.2299; 0.0006 0.4937 0.9846; 0.1641 0.7552 0.9746; 0.3402 0.9982 0.9794; 0.5024 0.2523 0.9806; 0.3316 0.0013 0.4672; 0.5063 0.4114 0.7229; 0.3362 0.4856 0.4743; 0.5092 0.7535 0.4811; 0.6638 0.9982 0.9743; 0.8363 0.4152 0.2220; 0.8298 0.7551 0.9663", "N": "0.9993 0.9958 0.2250; 0.1710 0.2430 0.2243; 0.9974 0.1671 0.4734; 0.1552 0.4126 0.4843; 0.9991 0.0049 0.7244; 0.1572 0.2516 0.7216; 0.0000 0.1718 0.9749; 0.1771 0.4125 0.9620; 0.9995 0.5136 0.2385; 0.1623 0.7561 0.2259; 0.9902 0.6700 0.4738; 0.1485 0.9221 0.4732; 0.9981 0.5063 0.7118; 0.1604 0.7540 0.7200; 0.9990 0.6665 0.9728; 0.1564 0.9264 0.9717; 0.3323 0.0001 0.2247; 0.4996 0.2432 0.2289; 0.3301 0.1793 0.4795; 0.5155 0.4093 0.4642; 0.3326 0.9925 0.7206; 0.5067 0.2361 0.7160; 0.3233 0.1713 0.9640; 0.5025 0.4245 0.9817; 0.3455 0.5001 0.2212; 0.5010 0.7541 0.2229; 0.3267 0.6695 0.4729; 0.5095 0.9221 0.4771; 0.3263 0.5001 0.7249; 0.5082 0.7453 0.7243; 0.3408 0.6620 0.9736; 0.5009 0.9031 0.9687; 0.6677 0.9987 0.2298; 0.8283 0.2414 0.2247; 0.6707 0.1657 0.4728; 0.8337 0.4127 0.4833; 0.6707 0.9991 0.7166; 0.8346 0.2488 0.7225; 0.6759 0.1695 0.9727; 0.8251 0.4117 0.9628; 0.6628 0.4985 0.2234; 0.8401 0.7544 0.2291; 0.6785 0.6603 0.4689; 0.8342 0.9183 0.4714; 0.6767 0.5060 0.7227; 0.8339 0.7536 0.7186; 0.6600 0.6605 0.9792; 0.8432 0.9245 0.9748"}}, "run_times": ["one route's r²SCAN+rVV10 relaxations and elastic bands in our DFT code, with starts and steps from PET-MAD (96 atoms): 517 s on 8 vCPUs (AMD EPYC).", "a search for paths with PET-MAD, and its r²SCAN+rVV10 saddles in our DFT code, 2 runs (96 atoms): 3,134 to 7,675 s each on 16 vCPUs (Intel Xeon).", "r²SCAN+rVV10 single points in our DFT code, with a search for lower electronic states and Bader charges (96 atoms): 699 s on 8 vCPUs (Intel Xeon).", "the phases, bands and saddle relaxed again in r²SCAN, in our DFT code, with steps from PET-MAD (96 atoms): 528 s on 8 vCPUs (Intel Xeon).", "r²SCAN single points in our DFT code, with a search for lower electronic states (96 atoms): 196 s on 8 vCPUs (AMD EPYC 9755).", "the phases, bands and saddle relaxed again in PBEsol, in our DFT code, with steps from PET-MAD (96 atoms): 687 s on 8 vCPUs (AMD EPYC).", "PBEsol single points in our DFT code, with a search for lower electronic states (96 atoms): 108 s on 8 vCPUs (AMD EPYC).", "the phases, bands and saddle relaxed again in LDA, in our DFT code, with steps from PET-MAD (96 atoms): 434 s on 8 vCPUs (Intel Xeon).", "LDA single points in our DFT code, with a search for lower electronic states (96 atoms): 205 s on 8 vCPUs (AMD EPYC).", "HSE06 single points in our DFT code, with a search for lower electronic states (96 atoms): 59 s on one H100.", "r²SCAN+rVV10 single points in our DFT code, with a search for lower electronic states and Berry phases (96 atoms): 501 s on 8 vCPUs (Intel Xeon).", "r²SCAN single points in our DFT code, with a search for lower electronic states and Berry phases (96 atoms): 453 s on 8 vCPUs (AMD EPYC 9755).", "PBEsol single points in our DFT code, with a search for lower electronic states and Berry phases (96 atoms): 165 s on 8 vCPUs (AMD EPYC).", "LDA single points in our DFT code, with a search for lower electronic states and Berry phases (96 atoms): 115 s on 8 vCPUs (AMD EPYC 9755)."]}